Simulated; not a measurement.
{"property": "charge levels of a point defect", "host": "α-Al₂O₃", "formula": "Al2O3", "space_group": "R-3c", "defect": "Zn on a site of Al", "symbol": "Zn_Al", "method": "The defects' values and the gaps are calculated by DFT, and not measured. The main ones are the hybrid HSE06's, with PBE0's and r²SCAN's beside them where those were obtained. The program is the DFT code, a plane-wave PAW code, at 420 eV, with one mean-value k-point in each supercell. In every functional the cell is held at r²SCAN's lattice, and the host's sites and the distances between them are r²SCAN's. At each charge r²SCAN relaxed many starts in the small cell (sites, bonds made or broken, spins and random moves), and the best of those in the main cell. HSE06 then relaxed the best few at the charges that might be stable, with further starts where a carrier might settle on one atom. PBE0, whose gap is wider, relaxed HSE06's lowest states again. Charged cells have Kumagai and Oba's correction (Phys. Rev. B 89, 195205), by our own code, with the static permittivity. Band edges are the perfect crystal's in the same functional, a hybrid's from a coarse mesh plus r²SCAN's change to a fine one, and they aren't shifted to the measured gap. As a check of the size, r²SCAN's lowest structures were relaxed again in the large cell. There is no spin–orbit coupling, dispersion term or vibrational energy. Each run's spin is collinear and fixed. Open shells with no net spin were tried only on dangling bonds in a covalent crystal, or where some moments had turned over by themselves. Holes on separate anions were mostly tried only with parallel spins, so their net spin is undecided.", "known_error": "Against 60 measured levels of pairs, most of them in Si and none a deep one in an oxide, this method's HSE06 missed by 0.09 eV on average and by at most 0.42, so close levels or spins may be in the wrong order, and 14 of the 60 came out metastable or at or beyond a band's edge. Against 18 measured binding energies HSE06 missed by 0.21 eV on average and by at most 0.74, nearly always binding too strongly. Other functionals' values weren't checked against measurements. Levels in wide-gap oxides and nitrides are probably less sure, since they move with the share of exact exchange. The large cell moved about 95% of r²SCAN's levels and bindings by 0.09 eV or less, though it tends to move a layered host's further. Searching 61 defects again, with three times the random moves, found a lower state in HSE06 for 5 of them, by 0.2 to 0.5 eV, and at 7 of 183 stable charges.", "definitions": "Each charge has the lowest sites, shape and spin that were found for it, so a level may join states on unlike sites. Levels are thermodynamic. Stable charges, structures and unlabelled values are HSE06's. A level at or just beyond an edge is of a localised state, and may lie inside the real gap, above all where HSE06's is too narrow. Another functional's values are for the same charges, from its own valence band, and may lie outside its own gap. They're left out where no such state was obtained in it, or its lowest isn't counted. A state isn't counted if a carrier has over 30% of its weight spread on the far half of the atoms, so shallow, hydrogen-like levels are missing, and such a donor or acceptor shows as charged across the gap. Nor is one in which the host breaks down at an extreme charge, by joining its anions with more holes than the parts bring or by further atoms leaving their sites, though most that have a milder charge's shape do count, as do most pairs with v_O at +2. Such states weren't searched in full. A state's energy is its cell's less the perfect cell's, with its electrons exchanged at the valence band's top and no reservoir for its atoms. Its nearest atoms are in Å from its middle. An atom's moment is the spin in its share of the cell, which can be a neighbour's dangling bond's. A small v is a vacancy.", "notes_with_values_in_HSE06_unless_they_name_another_method": [], "band_gap_eV": {"HSE06": 8.11, "PBE0": 8.86, "r2SCAN": 7.14}, "stable_charges_in_HSE06": [1, 0, -1], "charge_transition_levels": [{"transition": "(+1/0)", "above_valence_band_eV": {"HSE06": 0.56, "PBE0": 0.92, "r2SCAN": 0.24, "r2SCAN_in_the_large_cell": 0.25}, "below_conduction_band_in_HSE06_eV": 7.55}, {"transition": "(0/-1)", "above_valence_band_eV": {"HSE06": 1.02, "PBE0": 1.38, "r2SCAN": 0.76, "r2SCAN_in_the_large_cell": 0.77}, "below_conduction_band_in_HSE06_eV": 7.09}], "states": [{"method": "HSE06", "charge": 2, "stable_for_fermi_levels_eV": null, "net_spin_μB": 3, "structure": "One Zn lies on a 6-fold site of Al, with 6 O at 1.91 to 2.33 Å. Its largest moments, in μB, are 0.67 on O, 0.63 on O, 0.26 on O, 0.21 on O, 0.21 on O and 0.19 on O.", "energy_eV": {"HSE06": -2774.555}, "of_which_Kumagai_Oba_correction_eV": 0.662}, {"method": "HSE06", "charge": 1, "stable_for_fermi_levels_eV": [0.0, 0.56], "net_spin_μB": 2, "structure": "One Zn lies on a 6-fold site of Al, with 6 O at 1.93 to 2.08 Å. Its largest moments, in μB, are 0.35 on O, 0.35 on O, 0.35 on O, 0.18 on Zn, 0.15 on O and 0.15 on O.", "energy_eV": {"HSE06": -2774.64}, "of_which_Kumagai_Oba_correction_eV": 0.187, "nearest_atoms": ["Zn 0.00 0.00 0.00", "O 0.97 1.46 -0.80", "O 0.78 -1.57 -0.80", "O -1.75 0.11 -0.80", "O -0.71 -1.31 1.45", "O -0.78 1.27 1.45", "O 1.49 0.04 1.45"]}, {"method": "HSE06", "charge": 0, "stable_for_fermi_levels_eV": [0.56, 1.02], "net_spin_μB": 1, "structure": "One Zn lies on a 6-fold site of Al, with 6 O at 1.92 to 2.12 Å. Its largest moments, in μB, are 0.35 on O, 0.17 on O, 0.13 on Zn and 0.10 on O.", "energy_eV": {"HSE06": -2774.08}, "of_which_Kumagai_Oba_correction_eV": 0, "nearest_atoms": ["Zn 0.00 0.00 0.00", "O -0.78 1.58 0.78", "O 1.77 -0.12 0.79", "O -1.00 -1.48 0.79", "O 0.78 -1.28 -1.45", "O -1.50 -0.02 -1.48", "O 0.73 1.32 -1.49"]}, {"method": "HSE06", "charge": -1, "stable_for_fermi_levels_eV": [1.02, 8.11], "net_spin_μB": 0, "structure": "One Zn lies on a 6-fold site of Al, with 6 O at 1.94 to 2.19 Å.", "energy_eV": {"HSE06": -2773.062}, "of_which_Kumagai_Oba_correction_eV": 0.143, "nearest_atoms": ["Zn 0.00 0.00 0.00", "O -0.79 1.62 0.71", "O 1.80 -0.13 0.71", "O -1.01 -1.50 0.71", "O -1.52 -0.02 -1.57", "O 0.74 1.33 -1.57", "O 0.78 -1.31 -1.57"]}], "search": {"charges_tried": [-3, -2, -1, 0, 1, 2], "r2SCAN_relaxations_in_the_small_cell": 311, "r2SCAN_relaxations_in_the_main_cell": 17, "HSE06_relaxations": 16}, "host_crystal": {"lattice": "relaxed in r²SCAN", "primitive_cell_Å": ["-4.7587 0.0000 0.0000", "2.3794 -4.1212 0.0000", "-2.3794 1.3737 4.3315"], "atoms_Å": ["Al -4.7587 0.0000 1.9243", "Al 0.0000 -2.7474 2.4072", "Al -2.3794 -1.3737 0.2415", "Al -2.3794 -1.3737 4.0901", "O -3.3008 0.0000 3.2487", "O -1.4579 -2.7474 1.0829", "O -3.1083 -2.8586 3.2487", "O -1.6504 0.1112 1.0829", "O -0.7289 -1.2626 3.2487", "O -4.0298 -1.4849 1.0829"], "static_permittivity_in_r2SCAN_xx_yy_zz": [9.3, 9.3, 11.3], "supercells": {"small": {"atoms": 80, "nearest_image_Å": 9.5}, "main": {"atoms": 190, "nearest_image_Å": 12.7, "matrix": [[-2, -3, -1], [0, 2, -1], [3, 0, -1]], "k_point": [0.23, -0.23, -0.25]}, "large": {"atoms": 380, "nearest_image_Å": 16.1}}}, "run_times": ["search of many r²SCAN relaxations, four at a time, in the small cell, 6 runs (80 atoms): 363 to 1,039 s each on 16 vCPUs (AMD EPYC).", "r²SCAN relaxation, in the main cell, 18 runs: 32 to 165 s each on 8 vCPUs (AMD EPYC).", "HSE06 band edges, in the primitive cell (10 atoms): 9 s on 32 vCPUs (AMD EPYC).", "r²SCAN band edges, in the primitive cell, 2 runs (10 atoms): 8 to 29 s each on 32 vCPUs (AMD EPYC).", "HSE06 relaxation, in the main cell, 17 runs: 5 to 18 s each on one H100.", "r²SCAN relaxation, in the large cell: 32 s on 32 vCPUs (AMD EPYC).", "r²SCAN relaxation, in the large cell, 3 runs: 5 to 8 s each on one H100.", "PBE0 relaxation, in the main cell, 5 runs: 5 to 11 s each on one H100.", "PBE0 band edges, in the primitive cell (10 atoms): 10 s on 32 vCPUs (AMD EPYC)."]}